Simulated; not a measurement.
{"formula": "Tl2SrMgCl6", "space_group": "R-3", "property": "effective masses", "method": {"name": "r²SCAN+rVV10 without spin–orbit coupling or phonons, as the bare bands' conductivity masses, averaged over each edge's carriers at 300 K", "program": "The DFT code and BoltzTraP2 26.3.1", "known_error": "Without spin–orbit coupling, masses in compounds of Tl, Pb, Bi, Po or At can be far off, and in our tests on two lead chalcogenides were about four times the measured ones or more."}, "notes": ["A carrier's mass is the harmonic mean over directions.", "The distance to the next band is the least at one k-point, among the states within 0.1 eV of the edge.", "Spin–orbit coupling on its heavy atoms can change the masses markedly.", "Coordinates of k are in the reciprocal axes of the conventional cell.", "The remaining notes are on the crystal's structure and ground state.", "Without spin–orbit coupling, the gap in r²SCAN+rVV10 of a halide of Tl or Pb is typically about 10% too narrow.", "With spin–orbit coupling a gap in r²SCAN+rVV10 is usually too narrow, so it needn't be nearer the real one than the gap without."], "values": {"electron_mass_mₑ": 0.82, "electron_masses_by_direction_mₑ": {"in the ab plane": 1.1, "along c": 0.54}, "electron_density_of_states_mass_mₑ": 1.4, "effective_density_of_conduction_states_at_300_K_per_cm3": 4e+19, "conduction_bottom_at": "zone-boundary point k = (0, 0, 1.5)", "distance_to_the_next_conduction_band_eV": 0.19, "hole_mass_mₑ": 2.9, "hole_masses_by_direction_mₑ": {"in the ab plane": 3.8, "along c": 2.0}, "hole_density_of_states_mass_mₑ": 5.9, "effective_density_of_valence_states_at_300_K_per_cm3": 3.6e+20, "valence_top_at": "near k = (0, 0, 1.33)", "distance_to_the_next_valence_band_eV": 0.0}, "structure": {"cell": {"a": 7.505, "c": 17.266}, "sites": [["Tl", "6c", 0, 0, 0.2644], ["Sr", "3a", 0, 0, 0], ["Mg", "3b", 0, 0, 0.5], ["Cl", "18f", 0.032, 0.4393, 0.2493]], "relaxed_in": "r²SCAN+rVV10", "starting_structure": "a calculated one from the Alexandria database"}, "ground_state": {"method": "r²SCAN+rVV10", "program": "dft", "energy_above_hull_meV_per_atom": 42, "magnetic_order": "none"}, "run_times": {"this_property": ["r²SCAN+rVV10 single point with band energies, 3 runs (10 atoms, 50 k-points): from 6 s (bands at 1 k-point) to 11 s (bands at 38 k-points) on 4 vCPUs (Intel Xeon), summing to 28 s.", "r²SCAN+rVV10 single point with band energies, 4 runs (10 atoms, 50 k-points): from 12 s to 34 s (both of those: bands at 320 k-points) on 16 vCPUs (Intel Xeon), summing to 78 s.", "BoltzTraP2, band interpolation and Boltzmann transport (10 atoms, 4 bands, 585 irreducible k-points): 22 s on 4 vCPUs (Intel Xeon).", "Together these used 24 vCPU-minutes."]}}